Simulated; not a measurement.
{"formula": "CsBi3Se5", "space_group": "Pnma", "property": "an insulator's quasiparticle gap, as photoemission measures it", "method": {"name": "G₀W₀, starting from the crystal as relaxed in r²SCAN+rVV10", "program": "dft", "settings": {"start": "HSE06"}, "as_run": ["G₀W₀ from HSE06, by the DFT code, on the structure that r²SCAN+rVV10 relaxed in the DFT code, with the screening's full dependence on frequency and without spin–orbit coupling or phonons."], "by_quantity": ["band gap, least direct gap: G₀W₀ from HSE06"], "in_general": "One step of many-body perturbation theory corrects a starting functional's band edges for screened exchange and correlation. Excitons, phonons and spin–orbit coupling, which usually lower absorption edges, are left out. Started from r²SCAN it averaged 0.1 eV above 24 simple solids' measured gaps, and started from HSE06 0.3, scattering by 0.2. From r²SCAN, shallow filled d levels left gaps too narrow, by 1.4 eV in CuCl and 0.5 in ZnO, probably partly because our basis is incomplete. The DFT code calculates the quasiparticle levels. Our own scripts extrapolate them in plane waves and k-points, interpolate the corrections onto the crystal's denser bands, and for heavy atoms may estimate spin–orbit coupling from its effect in r²SCAN."}, "notes": ["G₀W₀ from HSE06, by the DFT code, on the structure that r²SCAN+rVV10 relaxed in the DFT code, with the screening's full dependence on frequency and without spin–orbit coupling or phonons."], "caution": "Some of these results are doubtful; see the notes after them.", "values": {"band_gap_by_G₀W₀_from_HSE06_in_eV": 1.74, "least_direct_gap_by_G₀W₀_from_HSE06_in_eV": 1.89, "excess_of_the_least_direct_gap_over_the_band_gap_by_G₀W₀_from_HSE06_in_eV": 0.16}, "structure": {"cell": {"a": 22.584, "b": 4.148, "c": 12.421}, "sites": [["Cs", "4c", 0.2124, 0.25, 0.0108], ["Bi", "4c", 0.0252, 0.25, 0.1369], ["Bi", "4c", 0.1237, 0.25, 0.6968], ["Bi", "4c", 0.4254, 0.25, 0.9078], ["Se", "4c", 0.0623, 0.25, 0.9151], ["Se", "4c", 0.1558, 0.25, 0.4733], ["Se", "4c", 0.3004, 0.25, 0.2541], ["Se", "4c", 0.387, 0.25, 0.695], ["Se", "4c", 0.4805, 0.25, 0.1392]], "relaxed_in": "r²SCAN+rVV10", "starting_structure": "a measured one from the Crystallography Open Database"}, "notes_on_the_results": {"notes": ["Band gap by G₀W₀: 1.74 eV, indirect, from a point near k = (0, 0.17, 0.24) to the zone-boundary point k = (0, 0, 0.5). At their nearest, the two edges' k-points lie 0.30 Å⁻¹ apart. The least direct gap is 1.89 eV, at the zone-boundary point k = (0.5, 0, 0.5). Here k is in the reciprocal axes of the conventional cell.", "In HSE06, G₀W₀'s two edge states lie 1.49 eV apart. With bare exact exchange in place of HSE06's exchange and correlation they would lie 5.8 eV apart, so screening takes back 4.0 eV. The quasiparticles' weights Z are 0.77 at the top and 0.80 at the bottom.", "Convergence: 12 k-points, with the screening and the empty bands cut off at 100 eV, give an unconverged 1.64 eV. Extrapolating the mesh, from 6 and 12 points, changes that by −0.01 eV. Extrapolating the basis, by runs with harder PAW files and cutoffs of up to 260 eV on a coarser mesh, from r²SCAN, and by a remainder that is fitted to higher cutoffs in small cells, changes it by +0.11 eV. An edge lies between the mesh's points, where the correction is interpolated. The numerical error is about ±0.06 eV, mostly from the basis.", "Spin–orbit coupling narrows r²SCAN's gap by 0.56 eV."], "on_the_method": {"caveats": ["An edge lies between the mesh's points, where the correction is interpolated. The numerical error is about ±0.06 eV, mostly from the basis."], "uncertainty_of_the_calculation": {"band gap": "0.06 eV"}}}, "run_times": {"this_calculation": ["G₀W₀@HSE06 quasiparticle energies with their ground state, 3 runs (36 atoms, 2,910 bands, 100 eV screening cutoff): from 2.1 min (3 k-points) to 5.6 min (12 k-points) on 60 vCPUs (AMD EPYC), summing to 13 min.", "G₀W₀@r²SCAN quasiparticle energies with their ground state (36 atoms, 2 k-points, 2,910 bands, 100 eV screening cutoff): 94 s on 16 vCPUs (AMD EPYC).", "G₀W₀@r²SCAN quasiparticle energies with their ground state, 3 runs (36 atoms, 2 k-points): from 2.4 min (3,159 bands, 105 eV screening cutoff) to 15 min (11,394 bands, 260 eV screening cutoff) on 60 vCPUs (AMD EPYC), summing to 26 min.", "r²SCAN+rVV10 single point with band energies, 2 runs (36 atoms, 10 k-points, bands at 2 k-points): 31 to 37 s each on 16 vCPUs (Intel Xeon).", "r²SCAN single point (36 atoms, 10 k-points): 27 s on 4 vCPUs (AMD EPYC).", "r²SCAN single point (36 atoms, 42 k-points): 28 s on 16 vCPUs (AMD EPYC).", "r²SCAN single point with band energies, 6 runs (36 atoms, 10 k-points): from 14 s (bands at 6 k-points) to 98 s (bands at 50 k-points) on 16 vCPUs, summing to 5.2 min.", "r²SCAN single point with band energies (36 atoms, 10 k-points, bands at 2 k-points): 40 s on 4 vCPUs (AMD EPYC).", "r²SCAN+SOC single point with band energies (36 atoms, 10 k-points, with a search for the band edges over many further k-points): 2.3 min on 16 vCPUs (Intel Xeon).", "Together these used 41 vCPU-hours."]}}